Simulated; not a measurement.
{"formula": "CaC2O2N2", "space_group": "R3c", "property": "quasiparticle band gap", "method": {"name": "G₀W₀ from r²SCAN, without phonons or spin–orbit coupling", "program": "dft", "known_error": "In our tests on 25 oxides such as SnO₂, CaO and LaAlO₃, G₀W₀ from r²SCAN missed 12 measured band gaps by 0.4 eV on average, either way, and lay 0.3 above 13 edges of absorption."}, "notes": ["Excitons absorb light below this gap: by some tens of meV in a covalent semiconductor, by up to several tenths of an eV in an oxide, and by 1 to 4 eV where molecular ions or separate groups, such as NO₂⁻ or VO₄³⁻, hold them.", "The DFT code gives the quasiparticle levels, and our own scripts extrapolate them in plane waves and k-points and interpolate them onto a denser mesh of k-points.", "Coordinates of k are in the reciprocal axes of the conventional cell."], "values": {"band_gap_eV": 6.46, "gap_type": "indirect, but nearly direct", "valence_top_at": "Γ", "conduction_bottom_at": "zone-boundary point k = (0.5, 0.5, 0)", "least_direct_gap_eV": 6.47, "least_direct_gap_at": "Γ", "numerical_error_eV": 0.07, "quasiparticle_weight_at_valence_top": 0.79, "quasiparticle_weight_at_conduction_bottom": 0.82, "gap_between_the_same_states_in_r²SCAN_eV": 4.31, "gap_between_the_same_states_with_bare_exchange_eV": 12.5}, "structure": {"cell": {"a": 11.503, "c": 12.074}, "sites": [["Ca", "18b", 0.0063, 0.3585, 0], ["C", "18b", 0.122, 0.0158, 0.1428], ["C", "18b", 0.1307, 0.0441, 0.883], ["O", "18b", 0.1261, 0.4242, 0.8152], ["O", "18b", 0.1663, 0.4086, 0.5448], ["N", "18b", 0.0165, 0.1263, 0.6417], ["N", "18b", 0.0461, 0.1353, 0.3842]], "relaxed_in": "r²SCAN", "starting_structure": "a calculated one from the Materials Project"}, "ground_state": {"method": "r²SCAN", "program": "dft", "energy_above_hull_meV_per_atom": 6, "band_gap_eV": 4.31, "magnetic_order": "none"}, "notes_on_the_results": {"notes": ["Other k-points, in another valley or along a flat band, lie so near an edge in energy that whether the gap is direct is too close to tell. Taken at face value, the valence band is 0.04 eV lower at the zone-boundary point k = (0.5, 0.5, 0) than at Γ, and the conduction band is 0.01 eV higher at Γ than at the zone-boundary point k = (0.5, 0.5, 0).", "On 16 k-points, with the screening and the empty bands cut off at 100 eV, G₀W₀'s gap is an unconverged 6.26 eV. Extrapolating the mesh, from 8 and 16 points, changes that by 0.00 eV. Extrapolating the basis, by runs with harder PAW files and cutoffs of up to 260 eV on a coarser mesh, and by a remainder that is fitted to higher cutoffs in small cells, changes it by +0.19 eV. The numerical error is about ±0.07 eV, mostly from the basis."]}, "run_times": {"this_property": ["G₀W₀@r²SCAN quasiparticle energies with their ground state, 3 runs (42 atoms): from 36 s (2×2×2 k-mesh, 1,167 bands, 100 eV screening cutoff) to 1.8 min (16 k-points, 1,167 bands, 100 eV screening cutoff) on 16 vCPUs (Intel Xeon), summing to 3.0 min.", "G₀W₀@r²SCAN quasiparticle energies with their ground state, 2 runs (42 atoms, 1 k-point): 23 s (1,167 bands, 100 eV screening cutoff) and 55 s (1,247 bands, 105 eV screening cutoff) on 4 vCPUs (Intel Xeon).", "G₀W₀@r²SCAN quasiparticle energies with their ground state (42 atoms, 1 k-point, 4,510 bands, 260 eV screening cutoff): 33 s on 60 vCPUs (Intel Xeon).", "Together these used 87 vCPU-minutes."]}}